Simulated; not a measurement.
{"formula": "C16H32CoN2O16P4", "space_group": "P-1", "property": "band gap", "method": {"name": "HSE06, without phonons or spin–orbit coupling", "program": "dft", "known_error": "In our tests on 44 magnetic insulators of 3d metals, HSE06 missed the measured gap, mostly an edge of absorption, by 0.7 eV on average, and was usually too wide."}, "notes": ["Excitations within a partly filled d shell can absorb light far below this gap.", "Coordinates of k are in the reciprocal axes of the conventional cell.", "The remaining notes are on the crystal's structure and ground state.", "r²SCAN+rVV10 can choose the wrong magnetic order, or give one to a crystal that really has none."], "caution": "The crystal's structure or ground state is in some doubt; see the notes after the results.", "values": {"band_gap_eV": 4.91, "gap_type": "direct", "valence_top_at": "zone-boundary point k = (0.5, 0.5, 0.5)", "conduction_bottom_at": "zone-boundary point k = (0.5, 0.5, 0.5)", "least_direct_gap_eV": 4.91}, "structure": {"cell": {"a": 7.213, "b": 7.599, "c": 13.131, "alpha": 82.96, "beta": 75.68, "gamma": 73.53}, "sites": [["N", "2i", 0.1271, 0.7123, 0.237], ["H", "2i", -0.0044, 0.2834, 0.3486], ["H", "2i", 0.023, 0.8094, 0.2049], ["H", "2i", 0.0944, 0.5206, 0.8746], ["H", "2i", 0.1274, 0.5867, 0.2126], ["H", "2i", 0.1765, 0.9563, 0.7128], ["H", "2i", 0.24, 0.0744, 0.4405], ["H", "2i", 0.2482, 0.6638, 0.9622], ["H", "2i", 0.264, 0.7369, 0.2017], ["H", "2i", 0.2998, 0.5012, 0.5511], ["H", "2i", 0.3103, 0.1234, 0.6816], ["H", "2i", 0.351, 0.9543, 0.5918], ["H", "2i", 0.3782, 0.7861, 0.9798], ["H", "2i", 0.3617, 0.3755, 0.2941], ["H", "2i", 0.4068, -0.007, 0.199], ["H", "2i", 0.4835, 0.3651, 0.3959], ["H", "2i", 0.5088, 0.5275, 0.2882], ["Co", "1a", 0, 0, 0], ["C", "2i", 0.0286, 0.7167, 0.5666], ["C", "2i", 0.0894, 0.7155, 0.3516], ["C", "2i", 0.0826, 0.1656, 0.5941], ["C", "2i", 0.1093, 0.1668, 0.4851], ["C", "2i", 0.1954, 0.5971, 0.5104], ["C", "2i", 0.2292, 0.5937, 0.4015], ["C", "2i", 0.2373, 0.0435, 0.6482], ["C", "2i", 0.405, 0.459, 0.3415], ["P", "2i", 0.1966, 0.2087, 0.1338], ["P", "2i", 0.31, 0.2573, 0.9054], ["O", "2i", 0.0709, 0.0872, 0.1249], ["O", "2i", 0.089, 0.4043, 0.1601], ["O", "2i", 0.1585, 0.1628, 0.8973], ["O", "2i", 0.2265, 0.4715, 0.8999], ["O", "2i", 0.2456, 0.7689, 0.999], ["O", "2i", 0.3349, 0.128, 0.2114], ["O", "2i", 0.3573, 0.2124, 0.0217], ["O", "2i", 0.4918, 0.7969, 0.1694]], "relaxed_in": "r²SCAN+rVV10", "starting_structure": "a measured one from the Crystallography Open Database"}, "ground_state": {"method": "r²SCAN+rVV10", "program": "dft", "energy_above_hull_meV_per_atom": 71, "band_gap_eV": 1.97, "magnetic_order": "ferromagnetic", "kind_of_order_is_decided_in_this_method": false}, "notes_on_the_results": {"notes": ["Both edges belong to the minority spin.", "The valence bands are as high at the zone-boundary point k = (0, 0.5, 0.5), to within 0.01 eV.", "The remaining notes are on the crystal's structure and ground state.", "The magnetic order is undecided, since the lowest states are too close to rank with confidence. The spins lie 7.2 Å or more apart and hardly couple, so they would be paramagnetic at all but the lowest temperatures."]}, "run_times": {"this_property": ["HSE06 single point with band energies (71 atoms, 12 k-points, bands at 6 k-points, spin-polarised): 76 s on 32 vCPUs (AMD EPYC)."]}}